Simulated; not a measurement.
{"formula": "CsPaPt2Sb2", "space_group": "P-3m1", "property": "orbital make-up of the electronic states", "method": {"name": "r²SCAN+rVV10, with Löwdin's projections of the states", "program": "our DFT code", "known_error": "In our tests on 61 crystals, our DFT code and VASP agreed within 0.05 eV on a centre and 1 point on a share nine times in ten, but another choice of orbitals often changes a share by 10 to 60% of itself, and typically moves a centre by 0.1 eV, or by 0.3 for an early metal's d and 0.7 for a metal's p."}, "notes": ["Our DFT code projects the states on free atoms' orbitals, made orthogonal by Löwdin's method, and our own script averages over energy, so counts and shares are approximate.", "A shell's centre is the mean energy of the middle 80% of its filled states, over all its element's atoms, and its marks are the means around their 10% and 90% points. Its count includes its share of the bonds, so a formally empty shell has one too.", "Energies are from the Fermi level, and states are counted down to −12 eV, or −17 for Cs 5p, Pa 6d, Sb 5s and Sb 5p. A shell may have gaps between its marks, so its centre is a mean and needn't be a level. Weight in a distant band can pull a mark far out, and the centre too.", "In reality the 5f states of Pa are much changed by spin–orbit coupling and by correlation, which are left out, so their figures are only a rough guide.", "Densities of states are of both spins, and are converged to about 5%, except beside narrow peaks and in dips. Those at the Fermi level are averaged over about 0.1 eV, so beside a steep edge they take in its tail.", "The empty d shell of Cs isn't projected on, though those of Ca, Sr and Ba are. So the other atoms' figures take in part of that weight, and can read up to about a fifth higher than they would beside one of those three.", "The rest of the states lies in shells that aren't named, such as most elements' outer s, or in no orbital, as between the atoms. Most metals' empty p shells aren't projected on, so their neighbours' counts and shares take in part of that weight.", "The d shell of Pa is wide enough to take in part of the neighbours' states, so its weight in the filled states and at the Fermi level can be too high.", "These states are calculated without spin–orbit coupling, which would split Cs 5p, Pt 5d and Sb 5p.", "The remaining notes are on the crystal's structure and ground state.", "Few compounds of Pa have been made, so a missing competing phase is likelier than usual.", "DFT can miss strong correlation in the 5f bands of protactinium, so the real states at the Fermi level may be quite different."], "structure": {"cell": {"a": 4.414, "c": 10.196}, "sites": [["Cs", "1a", 0, 0, 0], ["Pa", "1b", 0, 0, 0.5], ["Pt", "2d", "1/3", "2/3", 0.3474], ["Sb", "2d", "1/3", "2/3", 0.7217]], "relaxed_in": "r²SCAN+rVV10", "starting_structure": "a calculated one from the Alexandria database"}, "values": {"filled_shells": {"Cs 5p": {"electrons_per_atom": 6.0, "centre_eV": -9.84, "lower_mark_eV": -10.5, "upper_mark_eV": -9.5}, "Pa 6d": {"electrons_per_atom": 3.0, "centre_eV": -3.4, "lower_mark_eV": null, "upper_mark_eV": -0.7}, "Pa 5f": {"electrons_per_atom": 1.7, "centre_eV": -1.53, "lower_mark_eV": -4.2, "upper_mark_eV": -0.2}, "Pt 5d": {"electrons_per_atom": 8.9, "centre_eV": -3.79, "lower_mark_eV": -5.1, "upper_mark_eV": -2.3}, "Sb 5s": {"electrons_per_atom": 1.6, "centre_eV": -9.52, "lower_mark_eV": -10.7, "upper_mark_eV": -3.8}, "Sb 5p": {"electrons_per_atom": 3.6, "centre_eV": -2.87, "lower_mark_eV": -5.5, "upper_mark_eV": -0.7}}, "states_at_the_fermi_level_per_eV_per_atom": 0.55, "mean_states_per_eV_per_atom_in_ranges_from_the_fermi_level": {"−1.5 to 0 eV": 0.67, "−0.3 to 0 eV": 0.31, "0 to 0.3 eV": 0.85, "0 to 1.5 eV": 1.62}, "shares_at_the_fermi_level_percent": {"Pa 5f": 33, "Pa 6d": 25, "Sb 5p": 20, "Pt 5d": 11, "the rest": 10}, "states_at_the_fermi_level_per_eV_per_atom_of_its_element": {"Pa 6d": 0.82, "Pa 5f": 1.08, "Pt 5d": 0.19, "Sb 5s": 0.004, "Sb 5p": 0.34}}, "ground_state": {"method": "r²SCAN+rVV10", "program": "our DFT code", "energy_above_hull_meV_per_atom": 9, "magnetic_order": "none"}, "notes_on_the_results": {"notes": ["Part of Pa 6d lies far down, among the s bands, which pull its lower mark down to −7.7 eV, so that isn't given as a value.", "Within 1.5 eV of the Fermi level the density of states, per eV and atom and averaged over about 0.1 eV, is highest (3.72) at +0.95 eV. It stays above half of that from +0.68 to +1.18 eV. Within 1.5 eV of the Fermi level it is lowest (0.29) at −0.20 eV."]}, "run_times": {"this_property": ["Our DFT code, r²SCAN+rVV10 single point with density of states (6 atoms, 324 k-points, 2,023-point k-mesh for the density of states): 22 s on 16 vCPUs (Intel Xeon)."]}}